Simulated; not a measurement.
{"film": "amorphous In–Ga–Zn oxide (In:Ga:Zn = 3:2:1)", "defect": "one added H", "method": "Plane-wave PAW DFT in VASP 6.6.1, with the potentials In_d, Ga_d_GW, Zn, O and H, at 450 eV, in a periodic amorphous cell of about 72 metal atoms, made self-consistent at the one k-point (¼, ¼, ¼). Each run begins with a rough one in PBEsol, which in a charged cell gives a BRMIX warning, as it starts from neutral atoms. Every run is a single point at a structure that r²SCAN relaxed in our DFT code, in a cell that a learned potential had quenched. A defect's structure is a minimum from a search about one site. It needn't be the lowest there, nor its charge the stable one. The cell has one defect for about 100 O, and a uniform background cancels any charge. Its O are matched to the perfect film's by the least movement, which also names any vacant site, and a distance from the defect is from the nearest of that site and its H. r²SCAN and LAK are meta-GGAs, and HSE06 is a screened hybrid. A shift is a core electron's binding energy, as XPS sees it, less its element's mean in the perfect cell. An initial-state shift has no hole, and is that of the depth of r²SCAN's 1s level, for the metals too. A shift with the hole comes from the cost in total energy of taking an electron from one atom's O 1s, In 3d, Ga 2p or Zn 2p shell and out of the cell, while the valence electrons relax, without spin, and the atoms and the other core electrons are held. That cost less the 1s level's depth is set against its mean over eight O, or two atoms of that metal, drawn at random from the perfect cell, and the difference is added to the initial-state shift. A defect's cell is aligned with the perfect one on the levels of the half of the atoms that lie furthest from the defect. The atoms described are any hydroxyl's O, the nearest metal to any H on metal and, where electrons are trapped, the nearby metal or pair of metals whose spheres gain most s electrons in r²SCAN. Beside an H, those must also match the metals that hold the electrons in our DFT code. If that leaves no O or no metal, the most changed one is added, which is that within 4 Å whose 1s level the defect moves most, up or down. In, Ga and Zn count as bonded to O within 2.65, 2.35 and 2.5 Å, and to H within 2.45, 2.2 and 2.25, and H to O within 1.3.", "film's_making": "The film is modelled by 8 cubic, periodic and stoichiometric cells of 174 atoms, with no surface and no hydrogen of their own. A learned potential cooled each from a melt, at 10 K/ps from 1,900 to 700 K, at no pressure. r²SCAN relaxed the cells to zero pressure, though a cube keeps a shear stress of about 1 GPa, and aged them: it put a vacancy (neutral, and +2) or a proton at each O, or a hydride beside each metal atom, relaxed, undid that and relaxed again, and kept any form that was over 0.04 eV lower with no O–O or metal–metal bond. A wider search can still find lower ones. A sputtered or ALD film isn't made so, and its structure may differ.", "known_errors": "An initial-state shift can have the wrong sign beside a defect: in our first 450 or so defects, r²SCAN's hole added 0.4 to 1.0 eV at a hydroxyl, and took 0.3 to 1.0 eV from a metal with trapped electrons, 0.2 ± 0.1 from a hydride's metal and 0.1 ± 0.2 from an O beside a vacancy. Beside a charged defect that was alone, with no free carriers, the shifts would be roughly 0.2 eV higher for each positive charge and lower for each negative one, which can be 100% of them, and that isn't added. The few drawn atoms leave the zero of the shifts with a hole unsure by about 0.04 eV, or 8% of a shift of 0.5 eV. In five defects' cells, a cutoff of 600 eV or four k-points moved r²SCAN's shifts by at most 0.01 eV, or 2% of their mean size. Between gases, such shifts were within about 5% of those of PySCF with all electrons, though each metal had only two or three gases. No larger cell was tried, and no second code has repeated a film.", "lab_check": "Against hydroxyls' measured O 1s shifts in eight crystalline hydroxides and oxyhydroxides, r²SCAN's were 14% (0.16 eV) off on average, mostly too small, which passes our bar of 25%. LAK's and HSE06's were 12% off. In amorphous InGaZnO₄, ZnGa₂O₄ and ZnAl₂O₄, seven separations of O 1s from a metal's line, less the same in that metal's own oxide, were 92% (0.23 eV) off in r²SCAN, which misses that bar, though the sources themselves scatter by 0.1 to 0.3 eV. The shifts of metal–metal bonds in GaSe and InSe had the right sign and were 33% too small, but are too few for a test. No shift at a vacancy or a hydride was checked.", "series": "XPS shifts: added H atoms in amorphous In–Ga–Zn oxide (In:Ga:Zn = 3:2:1)", "cell": {"name": "cell 6, site 118", "atoms_with_no_defect": "In36 Ga24 Zn12 O102", "side_Å": 13.09, "film's_density_g/cm³": 6.15}, "charge": "−1", "hydrogen_is": "a hydroxyl", "atoms_within_4_Å_of_the_defect_or_described_below,_by_their_numbers_in_this_cell,_xyz_in_Å": "H 174: 0.00 0.00 0.00; O 92: -0.78 -0.33 0.49; O 99: 0.55 0.09 -1.74; In 32: -1.39 -1.03 -1.65; Zn 62: -1.82 1.30 1.00; In 14: 0.50 -1.46 1.97; O 146: 1.55 -2.02 0.09; Ga 54: 0.27 1.92 -1.68; O 118: -1.39 2.15 -0.86; O 109: 1.62 0.37 2.41; In 28: 2.26 -1.16 -1.74; O 134: -0.61 2.46 1.94; O 120: -1.38 -2.85 -0.58; O 113: 1.20 3.07 -0.53; Ga 39: 0.88 1.95 2.83; Zn 60: -0.40 3.64 0.43; O 79: -2.18 0.44 -3.03; O 157: -3.54 0.52 1.30; In 15: 0.52 -3.86 -0.42; In 27: -1.54 -1.59 4.17", "about_this_form": ["Its H is bonded as at charge +1, and metals nearby trap the two further electrons. Except in Ga-rich films with no In, such forms nearly always lie over their site's form at +1 in HSE06, even with the Fermi level at the conduction edge."], "atoms": [{"line": "O 1s of atom 92", "is": "a hydroxyl's O", "neighbours_(and_how_many_O_each_metal_has)": "Zn at 2.00 Å (4 O), In at 2.26 Å (5 O), In at 2.34 Å (6 O); H at 0.980 Å", "from_the_defect_Å": 0.98, "in_the_perfect_film": "Zn at 1.90 Å (4 O), In at 2.08 Å (5 O), In at 2.10 Å (6 O)", "moved_from_there_Å": 0.29, "initial-state_shift_in_r²SCAN_eV": 0.63, "of_which_the_change_from_the_perfect_film_eV": 1.43, "shift_with_the_hole_eV": {"r²SCAN": 1.13, "LAK": 1.23, "HSE06": 1.12}}, {"line": "In 3d of atom 27", "is": "a metal with a share of the trapped electrons", "neighbours": "O at 2.14, 2.26, 2.27 and 2.34 Å; nearest metal In at 3.00 Å", "from_the_defect_Å": 4.72, "in_the_perfect_film": "O at 2.06, 2.06, 2.17, 2.18 and 2.21 Å; nearest metal In at 3.30 Å", "moved_from_there_Å": 0.32, "s_electrons_gained_in_r²SCAN": 0.15, "initial-state_shift_in_r²SCAN_eV": 0.26, "of_which_the_change_from_the_perfect_film_eV": 0.14, "shift_with_the_hole_eV": {"r²SCAN": -0.35, "LAK": -0.35, "HSE06": -0.41}}], "other_atoms_within_4_Å": {"columns": "the atom (and its neighbours), its distance from the defect in Å, its initial-state shift in r²SCAN, and the change in that from the perfect film, in eV", "rows": ["O 99 (In2Ga) 1.83 0.16 0.33", "In 32 (6 O) 2.39 0.46 0.44", "Zn 62 (4 O) 2.45 0.17 0.49", "In 14 (5 O) 2.50 0.00 0.40", "O 146 (In3Zn) 2.54 -0.51 -0.27", "Ga 54 (4 O) 2.57 0.17 0.22", "O 118 (GaZn3) 2.70 -0.14 0.18", "O 109 (In2Ga) 2.93 -0.15 -0.19", "In 28 (5 O) 3.07 -0.20 0.10", "O 134 (GaZn2) 3.19 -0.17 0.11", "O 120 (In3) 3.22 -0.26 0.10", "O 113 (Ga2Zn) 3.34 0.42 0.13", "Ga 39 (4 O) 3.55 -0.01 0.01", "Zn 60 (5 O) 3.69 -0.12 0.18", "O 79 (In3Zn) 3.76 -0.03 0.20", "O 157 (InGaZn) 3.81 0.29 0.30", "In 15 (7 O) 3.92 0.30 0.02"]}, "initial-state_shifts_in_r²SCAN_of_the_cell's_101_O_other_than_a_hydroxyl's": {"mean_change_from_the_perfect_film_of_the_9_within_4_Å_eV": 0.1, "greatest_eV": {"here": 0.84, "at_the_same_sites_in_the_perfect_film": 0.77}, "number_over_+0.8_eV": {"here": 1, "at_the_same_sites_in_the_perfect_film": 0}}, "rough_addition_to_the_shifts_beside_the_defect_if_it_were_alone,_with_no_background_or_free_carriers,_as_a_point_charge_in_the_film's_calculated_static_permittivity_eV": -0.19, "mean_seconds_for_one_hole_on_16_vCPUs,_with_the_last_two_starting_from_r²SCAN's_orbitals": {"the start in PBEsol": 224, "r²SCAN": 338, "LAK": 562, "HSE06": 2904}, "run_times": ["r²SCAN ground state, with core levels and field gradients, in VASP, 2 runs (174 to 175 atoms): 574 to 694 s each on 16 vCPUs (AMD EPYC, Intel Xeon).", "single points with a core hole in r²SCAN, then LAK, then HSE06, in VASP, 2 runs (175 atoms): 2,349 to 5,707 s each on 16 vCPUs (AMD EPYC).", "LAK ground state, with core levels and field gradients, in VASP (175 atoms): 668 s on 16 vCPUs (AMD EPYC).", "HSE06 ground state, with core levels and field gradients, in VASP (175 atoms): 3,211 s on 16 vCPUs (AMD EPYC)."]}